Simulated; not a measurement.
{"formula": "Tb4Co2C3", "space_group": "P2/m", "property": "magnetic ground state among collinear orders", "method": {"name": "r²SCAN", "program": "our DFT code", "known_error": "On metals of V to Ni other than oxides and halides in our tests, it told rightly whether a magnet has a net moment or is an antiferromagnet in 82 of 96, made strong magnets' net moments 14% too large on average, and gave moments to 13 of 22 that have no magnetic order. Its competing phases and elements may have used one too. Put on one zero, their energies agreed within 0.13 meV per atom in nine of ten, but about one magnetic run in fifty ended in another state."}, "notes": ["The moments are spins alone, and a site's is that within a sphere whose radius is about 0.4 of its atom's shortest bond.", "A label such as Co1 counts that element's sites, in the structure's order.", "The polarisation is averaged over about 0.1 eV.", "Moments that are too large can reverse the polarisation's sign, as they do in iron.", "Tb is calculated as trivalent, with its 4f electrons held in the core, so their moment and levels are left out. Its PAW file is pslibrary's, regenerated with an added f projector that was set by agreement with VASP.", "In our tests r²SCAN made most magnetic metals' net moments too large, a few by over half. A weak moment can be several times too large, and even a large one may not be real."], "caution": "Some of these results are doubtful; see the notes after them.", "structure": {"cell": {"a": 7.131, "b": 3.619, "c": 12.961, "beta": 105.92}, "sites": [["Tb", "2m", 0.1112, 0, 0.2123], ["Tb", "2m", 0.2486, 0, 0.4979], ["Tb", "2m", 0.4036, 0, 0.775], ["Tb", "2n", 0.2394, 0.5, 0.0134], ["Co", "2n", 0.0744, 0.5, 0.6486], ["Co", "2n", 0.4215, 0.5, 0.3547], ["C", "1a", 0, 0, 0], ["C", "1h", 0.5, 0.5, 0.5], ["C", "2m", 0.0744, 0, 0.6464], ["C", "2n", 0.3483, 0.5, 0.2052]], "relaxed_in": "r²SCAN", "starting_structure": "a calculated one from the Open Quantum Materials Database"}, "values": {"magnetic_order_without_4f_moments": "ferrimagnetic", "kind_of_order_is_decided_in_this_method": true, "net_moment_without_4f_moments_μB_per_formula_unit": 0.15, "magnetisation_without_4f_moments_T": 0.011, "site_moments_without_4f_moments_μB": {"Co1": [1.15, -1.19], "Co2": [1.31, -1.31], "C4": [0.05, -0.05]}, "spin_polarisation_at_fermi_level_percent_without_4f_moments": 6, "list_of_orders": [{"order": "the ground state's order (spins opposed in all of the Co1–Co2 pairs at 3.56 Å, all of the Co1–Co1 pairs at 3.61 Å and all of the Co1–Co2 pairs at 8.81 Å)", "energy_meV_per_magnetic_atom": -25}, {"order": "spins opposed in all of the Co1–Co2 pairs at 3.56 Å, all of the Co1–Co1 pairs at 3.61 Å and none of the Co1–Co2 pairs at 8.81 Å", "energy_meV_per_magnetic_atom": -18.8}, {"order": "spins opposed in half of the Co1–Co2 pairs at 3.56 Å, none of the Co1–Co1 pairs at 3.61 Å and none of the Co1–Co2 pairs at 8.81 Å", "energy_meV_per_magnetic_atom": -14.4}, {"order": "parallel spins", "energy_meV_per_magnetic_atom": 0}]}, "ground_state": {"method": "r²SCAN", "program": "our DFT code", "energy_above_hull_meV_per_atom": 0}, "notes_on_the_results": {"notes": ["By their coarse meshes of k-points, the list's energies can be several meV off.", "Spins are opposed in all of the Co1–Co2 pairs at 3.52 Å and in all at 3.61 Å.", "This is the lowest state found from 35 collinear starts. The list's distances and energies, per Co, are from rougher runs with fewer k-points, on the structure relaxed from parallel spins. With the two compared states relaxed and with the full k-points, this state lies 39 meV per Co below parallel spins. The list leaves out further states, from −10.2 up."]}}